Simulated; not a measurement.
{"property": "capture of carriers at a defect's level", "host": "wurtzite AlN", "formula": "AlN", "space_group": "P6_3mc", "defect": "Y on a site of Al next to an interstitial N", "symbol": "Y_Al–N_i", "level": "(+1/0)", "series": ["Capture at the levels of Y_Al–N_i in wurtzite AlN", "Capture at the (+1/0) level of Y_Al in wurtzite AlN, alone and with a neighbouring defect", "Capture at the (+1/0) level of N_i in wurtzite AlN, alone and with a neighbouring defect"], "method": "Every value is calculated by DFT, and not measured, in our plane-wave PAW DFT code. Each is under its method's name: the screened hybrid HSE06; DD-r²SCAN, which is r²SCAN with a share of 1/ε∞ = 0.236 of unscreened exact exchange; the middle-range hybrid HISS; or plain r²SCAN, whose gap is too narrow. The cell has 160 sites, on r²SCAN's lattice, with one mean-value k-point and smooth cutoffs centred on 480 eV (HSE06 and HISS) and 510 eV (DD-r²SCAN and r²SCAN). Each charge's start came from a search of many sites, shapes and spins in r²SCAN and HSE06, on an earlier build. HSE06 relaxed those starts. To find two states that a downhill path joins, one charge's structure is then given the other charge and relaxed. Each method relaxed both states at those spins, and followed each along the line through the minima, with closed shells kept unpolarised. Lower electronic states were searched for at both minima's structures, and not at the other points. The points take a looser SCF tolerance than the default, which moved a test's energy by under 0.2 meV. Where the carrier leaves its orbital on the defect, the difference of the two curves is extended as a straight line. Levels have Kumagai and Oba's correction (Phys. Rev. B 89, 195205), and count from that method's own band edges. The ions beyond the cell are added, as a second vibration that a point charge displaces, to the relaxation energies, Huang–Rhys factors, light, barriers and cross-sections. Cross-sections follow Alkauskas, Yan and Van de Walle (Phys. Rev. B 90, 075202), on each method's anharmonic curves. All take HSE06's electron–phonon coupling with the bands within 26 meV of the edge, uncorrected for the cell's charge, and a point charge's Sommerfeld factor at HSE06's harmonic mean mass. That analysis is by our own code. There is no spin–orbit coupling, dispersion term, vibrational entropy or narrowing of the gap by vibrations.", "lab_check": {"result": "This kind missed most of the marks that were set before it was compared with measurements. Only its levels passed. The figures are HSE06's, mostly for Si, Ge and GaN, and no gate oxide or silicon nitride was checked.", "levels": "Passed in HSE06 and DD-r²SCAN, and missed in the other two. 55 of 57 were found, and missed by 0.13 eV on average (10% of the gap), and by up to 0.67. DD-r²SCAN's missed by 0.13, HISS's by 0.18 and r²SCAN's by 0.28. Differences within a host missed by 0.14 eV, which is 90% of their mean size, though those over 0.2 eV had the right sign in 93% of pairs. The only three in oxides (Ga₂O₃ and ZnO) were all about 0.4 eV too shallow (34 to 71% of their depth). HSE06's gaps of GaN and AlN are 8% too narrow, and the other hybrids' 5 to 16% too wide. Oxides' gaps may be further off.", "relaxation_energies": "Missed. 20 were too large by 0.17 eV on average (53% of the measured mean), as an offset and not a factor, and the other hybrids' were larger still. In GaN about 0.07 eV of that comes from how the measured ones are defined. Changes within a host were good to 28%, and those over 0.1 eV had the right sign in 96% of pairs. Ten phonon energies were 37% too low, largely as they leave out the ions beyond the cell.", "light": "Missed. All 16 energies were too low, by 0.45 eV on average (17%; DD-r²SCAN's missed by 12% and HISS's by 11%) and by up to 1.3 in ZnO, though changes over 0.2 eV within a host all had the right sign. Ten widths in GaN were within 11% on average, but their order was unreliable.", "cross_sections": "Missed badly. 30 of 44 got a value. The 16 that release under three times their relaxation energy were off by a median factor of 10, and by up to 10⁵. The other 14 were off by a median factor of about 6,000, and by up to 10¹⁰ or more, nearly all too low, as were all 7 at attractive centres.", "barriers": "Missed. The cross-sections' own had a value for only 11, which missed by 0.02 eV on average, or as much as their size. Of the 16 classical barriers on the curves, 8 were under 0.1 eV, and the rest were 0.12 to 2.3 eV. So a high barrier or a small cross-section here doesn't show that the real capture is slow."}, "known_error": "A random sample, of 69 levels of 25 defects, was repeated in HSE06 in a cell about twice as large, at one k-point. In gaps over 2 eV the levels moved by 0.3% of the gap on average, the relaxation energies by 1.5% of their mean and the barriers by 5% of theirs. In narrower gaps those were 1.3%, 7% and 27%, the last mostly in a few cases. Cross-sections typically moved under twofold, but at worst by over 10⁵ (in Ge). By the later, fuller set of those repeats, about one in nine distances between the minima, and one in seven Huang–Rhys factors, moved by 10% or more. Searching 26 crossings in all coordinates changed their barriers by about 20% of their mean, and lowered 5 by over 0.1 eV. In a small cell, VASP's HSE06 repeated 172 sums of the two relaxation energies to 0.3% of their mean in the wider gaps, and to 0.5% in the narrower. In one more it ended in another electronic state, and was 55% higher. A barrier that rests on an extended curve is rough. Searching 61 defects again, with three times the random moves, found a lower state at 7 of their 183 stable charges (4%).", "definitions": "Q is the mass-weighted distance along the straight line from the higher charge's minimum (x = 0) to the lower's (x = 1). A charge's relaxation energy is its energy at the other's structure above its own minimum. Its phonon energy is from the cell's curvature along Q about that minimum, and its Huang–Rhys factor counts the phonons in its relaxation. A barrier on the curves is the least classical energy at which the two states meet, with the carrier at its band's edge. Tunnelling or a crossing off the line can make a real activation energy far lower, and a repulsive centre's field adds to it. Marcus's is (released − λ)²/4λ, for the mean relaxation energy λ, where the two are within twofold. A capture is inverted if it releases more than the final charge's relaxation energy. Light's energies are vertical ones, between the level and that band's edge. They're given where they lie in the gap and both charges keep the carrier on the defect, and don't show that it glows. A width is at half height, for a Gaussian. It takes one vibration along the line for all those in the cell, and so is narrower than they would give wherever soft and stiff ones both take part. A cross-section is for direct capture by many phonons alone, into one final structure, and is the coefficient over √(3kT/m), with the density-of-states mass. It leaves out capture through excited or hydrogen-like states, other vibrations, Auger capture and light, so a real one can be far larger. The carrier is taken to be in its band, though many oxides trap holes by themselves. A host's atom between the sites, with an empty site beside it, has sometimes just swung aside by about 1 Å, with its bonds whole. A small v is a vacancy.", "notes_with_values_in_HSE06_unless_they_name_another_method": ["Some of these results are doubtful; see the notes after them."], "band_gap_eV": {"HSE06": 5.59, "DD-r²SCAN": 6.65, "HISS": 6.62, "r²SCAN": 4.91}, "level_above_valence_band_eV": {"HSE06": 1.87, "DD-r²SCAN": 2.4, "HISS": 2.33, "r²SCAN": 1.33}, "distance_between_the_minima_u½Å": {"HSE06": 1.81, "DD-r²SCAN": 2.11, "HISS": 1.92, "r²SCAN": 1.41}, "longest_move_of_an_atom_Å": {"HSE06": 0.23, "DD-r²SCAN": 0.33, "HISS": 0.31, "r²SCAN": 0.16}, "part_of_each_relaxation_energy_from_ions_beyond_the_cell_eV": 0.2, "states": [{"charge": 1, "net_spin_μB": 2, "structure_in_HSE06": "One Y lies on a 4-fold site of Al, with 6 N at 2.14 to 2.64 Å. One N lies 0.65 Å from a 4-fold site of N, with 1 N at 1.25 Å, 2 Al at 1.88 to 1.96 Å and 1 Y at 2.38 Å. Those two atoms are 2.38 Å apart. Of the host's other atoms, these have drawn apart: Al–N from 1.89 to 2.75 Å.", "relaxation_energy_eV": {"HSE06": 1.03, "DD-r²SCAN": 1.09, "HISS": 1.15, "r²SCAN": 0.9}, "phonon_energy_meV": {"HSE06": 43, "DD-r²SCAN": 37, "HISS": 41, "r²SCAN": 56}, "Huang_Rhys_factor": {"HSE06": 21.0, "DD-r²SCAN": 26.0, "HISS": 25.0, "r²SCAN": 14.0}}, {"charge": 0, "net_spin_μB": 1, "structure_in_HSE06": "One Y lies on a 4-fold site of Al, with 6 N at 2.15 to 2.70 Å. One N lies 0.70 Å from a 4-fold site of N, with 1 N at 1.34 Å, 2 Al at 1.80 to 2.01 Å and 1 Y at 2.21 Å. Those two atoms are 2.21 Å apart. Of the host's other atoms, these have drawn apart: Al–N from 1.89 to 2.87 Å.", "relaxation_energy_eV": {"HSE06": 1.07, "DD-r²SCAN": 1.11, "HISS": 1.16, "r²SCAN": 0.97}, "phonon_energy_meV": {"HSE06": 52, "DD-r²SCAN": 51, "HISS": 54, "r²SCAN": 58}, "Huang_Rhys_factor": {"HSE06": 18.0, "DD-r²SCAN": 20.0, "HISS": 20.0, "r²SCAN": 15.0}}], "electron_capture": {"reaction": "Y_Al–N_i(+1) + e⁻ → Y_Al–N_i(0)", "centre": "attractive", "energy_released_eV": {"HSE06": 3.73, "DD-r²SCAN": 4.24, "HISS": 4.29, "r²SCAN": 3.58}, "barrier_rests_on_an_extended_curve_in": "HSE06, DD-r²SCAN, HISS and r²SCAN", "barrier_on_the_curves_eV": {"DD-r²SCAN": "over 2.5", "HISS": "over 2.5"}, "Marcus's_barrier_eV": {"HSE06": 1.71, "DD-r²SCAN": 2.23, "HISS": 2.13, "r²SCAN": 1.87}, "emitted_light_eV": {"HSE06": 2.66, "DD-r²SCAN": 3.13, "HISS": 3.13, "r²SCAN": 2.6}, "its_width_at_0_K_eV": {"HSE06": 0.57, "DD-r²SCAN": 0.52, "HISS": 0.56, "r²SCAN": 0.61}, "absorbed_light_that_frees_the_carrier_eV": {"HSE06": 4.76, "DD-r²SCAN": 5.34, "HISS": 5.44, "r²SCAN": 4.48}, "doubts_on_the_cross_section": "In HSE06 the capture releases over three times its relaxation energy, where one vibration gives far too little, and other routes usually take over. An attractive centre often captures much faster through its hydrogen-like states.", "direct_multiphonon_cross_section_at_300_K_cm²": {"HSE06": "under 1e-24", "DD-r²SCAN": "under 1e-24", "HISS": "under 1e-24", "r²SCAN": "under 1e-24"}, "in_HSE06": {"coupling_eV_per_u½Å": 0.0079, "coupling_taken_at": "Y_Al–N_i(0)", "Sommerfeld_factor_at_300_K": 11.0}}, "hole_capture": {"reaction": "Y_Al–N_i(0) + h⁺ → Y_Al–N_i(+1)", "centre": "neutral", "energy_released_eV": {"HSE06": 1.87, "DD-r²SCAN": 2.4, "HISS": 2.33, "r²SCAN": 1.33}, "barrier_rests_on_an_extended_curve_in": "DD-r²SCAN and HISS", "barrier_on_the_curves_eV": {"r²SCAN": 0.07}, "Marcus's_barrier_eV": {"HSE06": 0.16, "DD-r²SCAN": 0.38, "HISS": 0.3, "r²SCAN": 0.04}, "emitted_light_eV": {"HSE06": 0.84, "DD-r²SCAN": 1.31, "HISS": 1.17, "r²SCAN": 0.43}, "its_width_at_0_K_eV": {"HSE06": 0.58, "DD-r²SCAN": 0.58, "HISS": 0.62}, "absorbed_light_that_frees_the_carrier_eV": {"HSE06": 2.94, "DD-r²SCAN": 3.52, "HISS": 3.48, "r²SCAN": 2.3}, "direct_multiphonon_cross_section_at_300_K_cm²": {"HSE06": 3.6e-19, "DD-r²SCAN": 3.7e-21, "HISS": 3.1e-20, "r²SCAN": 3.6e-18}, "its_range_among_the_hybrids_in_decades": 2.0, "in_HSE06": {"coupling_eV_per_u½Å": 0.0015, "coupling_taken_at": "Y_Al–N_i(+1)", "Sommerfeld_factor_at_300_K": 1.0, "coefficient_at_300_K_cm³_per_s": 3.3e-12, "cross_section_cm²": {"150 K": 3.4e-19, "450 K": 5e-19}, "its_activation_energy_near_300_K_eV": 0.01}}, "agreement_between_methods": {"the_level_lies": {"in the gap's lower half": "HSE06, DD-r²SCAN, HISS and r²SCAN"}, "the_lower_barrier_on_the_curves_is": {"the hole's": "HSE06, DD-r²SCAN, HISS and r²SCAN"}, "the_electron's_capture_is": {"inverted": "HSE06, DD-r²SCAN, HISS and r²SCAN"}, "the_hole's_capture_is": {"inverted": "HSE06, DD-r²SCAN, HISS and r²SCAN"}, "range_of_λ_among_the_hybrids_as_percent_of_its_mean": 10}, "atoms_in_HSE06": {"orbital_that_takes_the_carrier": "By Löwdin's projections at x = 0.5 and one k-point, which can make like atoms differ, it has 34% on N2 (mostly p), 34% on N1 (mostly p) and 13% on Y1 (mostly d), and 1% on the half of the atoms that is furthest from the defect.", "bonds_and_near_distances_that_change_most_Å_from_+1_to_0": ["Al2–N2 2.296 → 2.009", "Y1–N1 2.385 → 2.213", "N2–Y1 2.307 → 2.210", "N2–N1 1.246 → 1.339", "Al1–N1 1.885 → 1.804", "N6–Y1 2.642 → 2.695"], "columns": "atom | place at x = 0, in Å from the defect's middle | move to x = 1, in Å | moments at x = 0 and 1, in μB | Bader charges likewise", "nearest_atoms": ["N1 | -0.02 0.32 1.15 | -0.10 0.04 -0.17 | 0.62 0.35 | -0.97 -1.22", "N2 | 0.33 -0.87 1.07 | 0.20 0.07 -0.10 | 0.81 0.37 | -0.80 -1.20", "Al1 | -1.75 0.81 1.72 | 0.04 -0.01 0.00 | 0.06 0.04 | 2.48 2.48", "Al2 | 1.79 0.78 1.71 | -0.08 -0.12 -0.04 | 0.05 0.04 | 2.48 2.50", "N3 | 1.83 0.74 -1.54 | 0.02 0.00 -0.02 | 0.00 0.00 | -2.34 -2.35", "N4 | -1.78 0.76 -1.55 | -0.03 0.00 -0.03 | 0.01 0.01 | -2.34 -2.37", "N5 | 0.04 -2.43 -1.55 | 0.00 -0.02 -0.02 | 0.02 0.00 | -2.34 -2.37", "N6 | 0.03 -0.32 -3.79 | 0.00 0.00 -0.03 | 0.00 0.00 | -2.45 -2.46", "Al3 | 0.07 -2.53 1.75 | 0.05 0.14 -0.02 | 0.07 0.04 | 2.48 2.48"]}, "curves_in_HSE06": {"columns": "x | Q in u½Å | the cell's energy in eV above its own minimum, of Y_Al–N_i(+1) | of Y_Al–N_i(0). Brackets mark a point that the curve leaves out, as one charge's electrons are changing their state there or before it, and a dash one that wasn't obtained.", "points": ["-2.01 | -3.63 | 2.634 | –", "-1.48 | -2.68 | 1.412 | (4.008)", "-0.95 | -1.71 | 0.583 | 2.695", "-0.43 | -0.77 | 0.125 | 1.615", "0.00 | 0.00 | 0.000 | 0.870", "0.25 | 0.45 | 0.047 | 0.516", "0.50 | 0.90 | 0.195 | 0.241", "0.75 | 1.35 | 0.453 | 0.063", "1.00 | 1.81 | 0.829 | 0.000", "1.38 | 2.49 | 1.613 | 0.160", "1.72 | 3.11 | (2.474) | 0.622", "2.06 | 3.72 | – | 1.422", "2.39 | 4.33 | – | 2.624"]}, "host_crystal": {"primitive_cell_Å": ["3.1071 0.0000 0.0000", "-1.5536 2.6908 0.0000", "0.0000 0.0000 4.9789"], "supercell_matrix": [[-4, 0, 0], [1, -2, 2], [2, 5, 0]], "nearest_image_Å": 12.4, "means_over_directions_in_r²SCAN": {"optical_permittivity": 4.24, "static_permittivity": 8.23, "mean_longitudinal_optical_phonon_meV": 113}, "masses_of_one_band_and_valley_in_HSE06": {"electron": {"density_of_states": 0.3, "harmonic_mean": 0.3}, "hole": {"density_of_states": 1.6, "harmonic_mean": 0.64}}}, "notes_on_the_results": {"notes_with_values_in_HSE06_unless_they_name_another_method": ["This Y_Al–N_i(0) lies 0.04 eV above the lowest that was found at that charge. The level between the two charges' lowest states is at 1.83 eV from the valence band's edge."]}, "run_times": ["HSE06 relaxation and search for lower electronic states in our DFT code, 3 runs (161 atoms): 19 to 26 s each on one H100.", "HSE06 in our DFT code: both charges' relaxations, the points of both curves, and the searches for lower electronic states (161 atoms): 179 s on one H100.", "HSE06 relaxation of the perfect supercell, and band edges in the primitive cell, in our DFT code (160 atoms): 16 s on one H200.", "HSE06 electron–phonon couplings with the band edges in our DFT code (161 atoms): 99 s on one H100.", "DD-r²SCAN in our DFT code: both charges' relaxations, the points of both curves, and the searches for lower electronic states (161 atoms): 221 s on one H100.", "DD-r²SCAN relaxation of the perfect supercell, and band edges in the primitive cell, in our DFT code (160 atoms): 17 s on one H200.", "HISS in our DFT code: both charges' relaxations, the points of both curves, and the searches for lower electronic states (161 atoms): 222 s on one H100.", "HISS relaxation of the perfect supercell, and band edges in the primitive cell, in our DFT code (160 atoms): 34 s on one H200.", "r²SCAN in our DFT code: both charges' relaxations, the points of both curves, and the searches for lower electronic states (161 atoms): 549 s on 32 vCPUs (Intel Xeon 6975P-C).", "r²SCAN relaxation of the perfect supercell, and band edges in the primitive cell, in our DFT code (160 atoms): 12 s on one H200."]}